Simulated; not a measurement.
{"formula": "ScRuRhIn", "space_group": "Pmmm", "property": "electric field gradients and quadrupole couplings", "method": {"name": "r²SCAN", "program": "dft", "known_error": "In our tests on 74 crystals, 83 quadrupole couplings of various elements lay typically 10% from the measured ones, and within 25% four times in five, though small ones can be far off."}, "notes": ["The gradients are for atoms at rest. Vzz is the tensor's principal value of largest size. A coupling is the size of eQVzz/h, for the isotope's tabulated quadrupole moment Q (Stone, IAEA, INDC(NDS)-0833, 2021).", "Spin–orbit coupling is left out, which can move the gradients at and beside In. In our tests it moved some heavy elements' by next to nothing, and Bi's in Bi₂Se₃ by over half."], "caution": "Some of these results are doubtful; see the notes after them.", "values": {"sites": {"Sc": {"Vzz_1e21_V_per_m2": -0.81, "asymmetry": 0.91, "isotope": "45Sc", "quadrupole_coupling_size_MHz": 4.32, "highest_NQR_line_MHz": 0.845}, "Ru": {"Vzz_1e21_V_per_m2": 3.69, "asymmetry": 0.49, "isotope": "101Ru", "quadrupole_coupling_size_MHz": 41.0, "highest_NQR_line_MHz": 11.8}, "Rh": {"Vzz_1e21_V_per_m2": -5.74, "asymmetry": 0.1}, "In": {"Vzz_1e21_V_per_m2": -5.93, "asymmetry": 0.78, "Vzz_axis": "along c", "isotope": "115In", "quadrupole_coupling_size_MHz": 111, "highest_NQR_line_MHz": 17.5}}}, "structure": {"cell": {"a": 3.282, "b": 4.444, "c": 4.467}, "sites": [["Sc", "1a", 0, 0, 0], ["Ru", "1f", 0.5, 0.5, 0], ["Rh", "1d", 0.5, 0, 0.5], ["In", "1g", 0, 0.5, 0.5]], "relaxed_in": "r²SCAN", "starting_structure": "a calculated one from the Alexandria database"}, "ground_state": {"method": "r²SCAN", "program": "dft", "energy_above_hull_meV_per_atom": 1, "magnetic_order": "none"}, "notes_on_the_results": {"notes": ["By Löwdin's projections, In's p orbital along the axis of Vzz holds 0.85 electrons, and the two across it 0.76 each on average. These counts move charge from anions to cations, so they compare only between sites with like neighbours, and to about 0.03 electron. In our tests an imbalance of under 0.2 electron followed the gradient poorly.", "At Sc, Ru and Rh, a coarser mesh of k-points may change the gradient by up to a quarter, or by 0.04 × 10²¹ V/m² where it is small.", "Where the asymmetry is near 1, Vzz's sign and axis say little."]}, "run_times": {"this_property": ["r²SCAN single point with electric field gradients, 2 runs (4 atoms): 12 s (5,746 k-points) and 25 s (15,300 k-points) on 16 vCPUs (AMD EPYC).", "r²SCAN single point (4 atoms, 3,146 k-points): 28 s on 4 vCPUs (AMD EPYC).", "Together these used 12 vCPU-minutes."]}}